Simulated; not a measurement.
{"formula": "La12Ni6Ga", "space_group": "Im-3", "property": "plasma frequency and Fermi velocity", "method": {"name": "r²SCAN", "program": "The DFT code and BoltzTraP2 26.3.1", "known_error": "In our tests on 28 metals, its plasma frequencies missed the measured ones by 13% in the median and were mostly too high, most of all in the magnets Fe and FeSn, at 1.7 and 2.6 times the measured."}, "notes": ["BoltzTraP2 interpolated the bands from 1269 irreducible k-points. The sums over the Fermi surface are at 300 K, without spin–orbit coupling. The plasma frequency is Drude's, unscreened. All electrons are taken to have one mean free path λ, which isn't calculated. Correlations that make electrons heavier are left out."], "structure": {"cell": {"a": 10.156}, "sites": [["La", "24g", 0, 0.1807, 0.3092], ["Ni", "12e", 0.1265, 0, 0.5], ["Ga", "2a", 0, 0, 0]], "relaxed_in": "r²SCAN", "starting_structure": "a calculated one from the Alexandria database"}, "values": {"plasma_frequency_eV": 2.1, "rms_fermi_velocity_1e5_m_per_s": 2.21, "resistivity_times_mean_free_path_1e-16_ohm_m2": 26.9}, "ground_state": {"method": "r²SCAN", "program": "dft", "energy_above_hull_meV_per_atom": 0, "magnetic_order": "none"}, "notes_on_the_results": {"notes": ["On their own k-mesh, these sums have 0.95 states per eV and atom at the Fermi level."]}, "run_times": {"this_property": ["r²SCAN single point with band energies, 12 runs (19 atoms, 5×5×5 k-mesh): from 13 s (bands at 18 k-points) to 3.3 min (bands at 634 k-points) on 16 vCPUs, summing to 14 min.", "BoltzTraP2, band interpolation and Boltzmann transport, 6 runs (19 atoms): from 3 s (12 bands, 18 irreducible k-points) to 29 s (16 bands, 1,269 irreducible k-points) on 4 vCPUs (AMD EPYC), summing to 54 s.", "Together these used 3.7 vCPU-hours."]}}